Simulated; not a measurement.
{"formula": "MgTcCl6", "space_group": "C2/m", "property": "effective masses", "method": {"name": "r²SCAN+rVV10 without spin–orbit coupling or phonons, as the bare bands' conductivity masses, averaged over each edge's carriers at 300 K", "program": "The DFT code and BoltzTraP2 26.3.1", "known_error": "We have no test on magnets, whose masses depend strongly on the functional."}, "notes": ["A carrier's mass is the harmonic mean over directions.", "The distance to the next band is the least at one k-point, among the states within 0.1 eV of the edge.", "The moments are held in their order, which a real crystal may have lost at 300 K. Another order, even of nearly the same energy, can halve or double a heavy mass.", "Values are capped at 50 mₑ. A heavier mass is only rough, and the interpolation's noise can make it far too light.", "The remaining notes are on the crystal's structure and ground state.", "Without a U, the gap in r²SCAN+rVV10 of a compound with moments on an open d shell can be several times too narrow.", "r²SCAN+rVV10 can choose the wrong magnetic order, or give one to a crystal that really has none."], "caution": "Some of these results are doubtful; see the notes after them.", "values": {"electron_mass_mₑ": 1.8, "electron_masses_by_direction_mₑ": {"along [101]": 0.8, "along [10−1]": 2.5, "along b": 24}, "electron_mass_within_layers_mₑ": 1.2, "electron_density_of_states_mass_mₑ": 2.7, "effective_density_of_conduction_states_at_300_K_per_cm3": 1.1e+20, "distance_to_the_next_conduction_band_of_its_spin_eV": 0.34, "hole_mass_mₑ": 1.9, "hole_masses_by_direction_mₑ": {"at 5° from [101]": 1.2, "at 4° from [10−1]": 1.3, "along b": "over 50"}, "hole_mass_within_layers_mₑ": 1.2, "hole_density_of_states_mass_mₑ": 3.9, "effective_density_of_valence_states_at_300_K_per_cm3": 1.9e+20, "distance_to_the_next_valence_band_of_its_spin_eV": 0.12}, "structure": {"cell": {"a": 6.049, "b": 10.745, "c": 6.034, "beta": 108.8}, "sites": [["Mg", "2a", 0, 0, 0], ["Tc", "2d", 0, 0.5, 0.5], ["Cl", "4i", 0.2599, 0, 0.7357], ["Cl", "8j", 0.2396, 0.3458, 0.7435]], "relaxed_in": "r²SCAN+rVV10", "starting_structure": "a calculated one from the Alexandria database"}, "ground_state": {"method": "r²SCAN+rVV10", "program": "dft", "energy_above_hull_meV_per_atom": 37, "magnetic_order": "antiferromagnetic"}, "notes_on_the_results": {"notes": ["Holes: 1.16 mₑ at 5° from [101], 1.34 at 4° from [10−1] and 210 along b, with a harmonic mean of 1.86. Within the layers the mass runs from 1.16 mₑ at 5° from [101] to 1.34 at 4° from [10−1], with a harmonic mean of 1.24. Their density-of-states mass, with all bands and valleys, is 3.85 mₑ. At the edge's own wavevector, the next band of its spin lies 0.19 eV lower. Among the states within 0.1 eV of the edge, that vertical distance falls to about 0.12 eV.", "The gap of these bands, 1.45 eV, is well under HSE06's, 2.51, so their edges may be other states than the real ones, or have other shapes.", "The magnetic cell is twice as large as the crystal's primitive cell. That folds the bands, so the next band can be the same one, brought from another wavevector."]}, "run_times": {"this_property": ["r²SCAN+rVV10 single point with band energies, 5 runs (16 atoms, 108 k-points, spin-polarised): from 24 s (bands at 76 k-points) to 59 s (bands at 272 k-points) on 16 vCPUs (Intel Xeon), summing to 3.2 min.", "BoltzTraP2, band interpolation and Boltzmann transport (16 atoms, 10 bands, 606 irreducible k-points): 6 s on 4 vCPUs (Intel Xeon).", "Together these used 52 vCPU-minutes."]}}